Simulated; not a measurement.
{"formula": "La2CoPt3As4", "space_group": "P-4m2", "property": "orbital make-up of the electronic states", "method": {"name": "r²SCAN, with Löwdin's projections of the states", "program": "our DFT code", "known_error": "In our tests on 61 crystals, our DFT code and VASP agreed within 0.05 eV on a centre and 1 point on a share nine times in ten, but another choice of orbitals often changes a share by 10 to 60% of itself, and typically moves a centre by 0.1 eV, or by 0.3 for an early metal's d and 0.7 for a metal's p."}, "notes": ["Our DFT code projects the states on free atoms' orbitals, made orthogonal by Löwdin's method, and our own script averages over energy, so counts and shares are approximate.", "A shell's centre is the mean energy of the middle 80% of its filled states, over all its element's atoms, and its marks are the means around their 10% and 90% points. Its count includes its share of the bonds, so a formally empty shell has one too.", "Energies are from the Fermi level, and states are counted down to −12 eV, or −17 for La 5d, As 4s and As 4p. A shell may have gaps between its marks, so its centre is a mean and needn't be a level. Weight in a distant band can pull a mark far out, and the centre too.", "Densities of states are of both spins, and are converged to about 5%, except beside narrow peaks and in dips. Those at the Fermi level are averaged over about 0.1 eV, so beside a steep edge they take in its tail.", "The rest of the states lies in shells that aren't named, such as most elements' outer s, or in no orbital, as between the atoms. Most metals' empty p shells aren't projected on, so their neighbours' counts and shares take in part of that weight.", "The d shell of La is wide enough to take in part of the neighbours' states, so its weight in the filled states and at the Fermi level can be too high.", "The f shell of La is empty in the free atom, so its count is mixed in from other states, and its weight in the filled states and at the Fermi level depends much on the projection.", "These states are calculated without spin–orbit coupling, which would split Pt 5d.", "The remaining notes are on the crystal's structure and ground state.", "r²SCAN puts the magnetic metals Cr, Fe and Co too low in energy beside many of their compounds, so one that has been made can seem unstable, most of all where that element is among its competing phases.", "r²SCAN can give a metal moments that are too large, or that the real one lacks, and can choose the wrong order."], "caution": "The crystal's structure or ground state is in some doubt; see the notes after the results.", "structure": {"cell": {"a": 4.417, "c": 9.904}, "sites": [["La", "2g", 0, 0.5, 0.2462], ["Co", "1a", 0, 0, 0], ["Pt", "1b", 0.5, 0.5, 0], ["Pt", "2g", 0, 0.5, 0.6193], ["As", "1c", 0.5, 0.5, 0.5], ["As", "1d", 0, 0, 0.5], ["As", "2g", 0, 0.5, 0.8721]], "relaxed_in": "r²SCAN", "starting_structure": "a calculated one from the Alexandria database"}, "values": {"filled_shells": {"La 5d": {"electrons_per_atom": 2.2, "centre_eV": -3.05, "lower_mark_eV": null, "upper_mark_eV": -0.6}, "La 4f": {"electrons_per_atom": 0.2, "centre_eV": -1.92, "lower_mark_eV": -5.2, "upper_mark_eV": -0.3}, "Co 3d": {"electrons_per_atom": 7.8, "centre_eV": -2.22, "lower_mark_eV": -3.9, "upper_mark_eV": -0.8}, "Pt 5d": {"electrons_per_atom": 8.8, "centre_eV": -4.13, "lower_mark_eV": -6.1, "upper_mark_eV": -1.9}, "As 4s": {"electrons_per_atom": 1.6, "centre_eV": -11.84, "lower_mark_eV": -13.2, "upper_mark_eV": -4.8}, "As 4p": {"electrons_per_atom": 3.5, "centre_eV": -4.44, "lower_mark_eV": -6.9, "upper_mark_eV": -1.1}}, "states_at_the_fermi_level_per_eV_per_atom": 0.21, "mean_states_per_eV_per_atom_in_ranges_from_the_fermi_level": {"−1.5 to 0 eV": 0.56, "−0.3 to 0 eV": 0.29, "0 to 0.3 eV": 0.21, "0 to 1.5 eV": 0.4}, "shares_at_the_fermi_level_percent": {"As 4p": 32, "La 5d": 21, "Pt 5d": 19, "Co 3d": 10, "La 4f": 6, "As 4s": 3, "the rest": 8}, "states_at_the_fermi_level_per_eV_per_atom_of_its_element": {"La 5d": 0.22, "La 4f": 0.062, "Co 3d": 0.22, "Pt 5d": 0.14, "As 4s": 0.018, "As 4p": 0.17}}, "ground_state": {"method": "r²SCAN", "program": "our DFT code", "energy_above_hull_meV_per_atom": 95, "magnetic_order": "ferromagnetic", "kind_of_order_is_decided_in_this_method": false}, "notes_on_the_results": {"notes": ["Part of La 5d lies far down, among the s bands, which pull its lower mark down to −9.2 eV, so that isn't given as a value.", "Within 1.5 eV of the Fermi level the density of states, per eV and atom and averaged over about 0.1 eV, is highest (0.79) at −1.20 eV. Within 1.5 eV of the Fermi level it is lowest (0.21) at +0.15 eV.", "The remaining notes are on the crystal's structure and ground state.", "The magnetic order is undecided, since the lowest states are too close to rank with confidence."]}, "run_times": {"this_property": ["Our DFT code, r²SCAN single point with density of states (10 atoms, 256 k-points, 1,575-point k-mesh for the density of states, spin-polarised): 1.9 min on 16 vCPUs (Intel Xeon)."]}}